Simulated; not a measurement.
{"series": "Loss of X from Si(OMe)3X as a radical, in the gas", "what_changes": "the ligand X", "about": "These values are gathered from the members' own records, and the series may have further members that aren't given here. A pair of members is compared in the methods that have both. The methods disagree on it if two put it in opposite orders, each by more than any stated margin, and it's otherwise too close to tell if one is within that margin. Signs are counted likewise. A percentage is null where the mean size is within the margin. Agreement between methods doesn't show that they're right.", "quantities": [{"quantity": "the reaction's enthalpy at 298 K, in kJ/mol", "methods_and_checks": ["Single points, in Gaussian bases, on PBE0-D3(BJ) structures, with shared vibrational and spin–orbit terms. CCSD(T) is in a triple-zeta basis, with MP2's correction to quadruple zeta. A member may never have been made. The check that follows covers only the members that are marked as within it. On 36 measured main-group bond enthalpies (nearly all to H, halogens or alkyls, and none of them to Ga or In), ωB97M-V is off by a mean of 10 kJ/mol (3.1%), and passes the marks that were set beforehand."], "members": [{"member": "SiCp(OMe)3 (X = Cp)", "ωB97M-V": 341.6, "PBE0-D3(BJ)": 320.9, "r²SCAN-D4": 305.7, "ωB97M(2)": 340.7, "CCSD(T)": 338.1}, {"member": "Si(allyl)(OMe)3 (X = allyl, allyl)", "note": "The DFT code warned of allyl in CCSD(T) (reference not lowest), so that method's value is less sure.", "ωB97M-V": 345.6, "PBE0-D3(BJ)": 318.8, "r²SCAN-D4": 297.3, "ωB97M(2)": 343.3, "CCSD(T)": 338.6}, {"member": "SiH(OMe)3 (X = H)", "note": "It's within the check.", "ωB97M-V": 411.6, "PBE0-D3(BJ)": 385.7, "r²SCAN-D4": 384.3, "ωB97M(2)": 408.1, "CCSD(T)": 408.9}, {"member": "SiMe(OMe)3 (X = Me)", "note": "It's within the check.", "ωB97M-V": 416.6, "PBE0-D3(BJ)": 393.2, "r²SCAN-D4": 374.7, "ωB97M(2)": 412.1, "CCSD(T)": 406.0}, {"member": "SiEt(OMe)3 (X = Et)", "note": "It's within the check.", "ωB97M-V": 396.8, "PBE0-D3(BJ)": 371.1, "r²SCAN-D4": 352.1, "ωB97M(2)": 393.9, "CCSD(T)": 389.5}, {"member": "Si(nPr)(OMe)3 (X = nPr, propyl)", "note": "It's within the check.", "ωB97M-V": 399.7, "PBE0-D3(BJ)": 374.0, "r²SCAN-D4": 355.4, "ωB97M(2)": 396.9, "CCSD(T)": 392.6}, {"member": "Si(iPr)(OMe)3 (X = iPr, isopropyl)", "note": "It's within the check.", "ωB97M-V": 382.0, "PBE0-D3(BJ)": 353.4, "r²SCAN-D4": 334.1, "ωB97M(2)": 380.1, "CCSD(T)": 377.2}, {"member": "Si(nBu)(OMe)3 (X = nBu, butyl)", "note": "It's within the check.", "ωB97M-V": 400.4, "PBE0-D3(BJ)": 374.6, "r²SCAN-D4": 355.4, "ωB97M(2)": 397.3, "CCSD(T)": 393.3}, {"member": "Si(iBu)(OMe)3 (X = iBu, isobutyl)", "note": "It's within the check.", "ωB97M-V": 402.9, "PBE0-D3(BJ)": 376.2, "r²SCAN-D4": 357.4, "ωB97M(2)": 398.6, "CCSD(T)": 394.5}, {"member": "Si(tBu)(OMe)3 (X = tBu, tert-butyl)", "note": "It's within the check.", "ωB97M-V": 372.4, "PBE0-D3(BJ)": 339.7, "r²SCAN-D4": 321.0, "ωB97M(2)": 371.0, "CCSD(T)": 368.7}, {"member": "Si(CH2tBu)(OMe)3 (X = CH2tBu, neopentyl)", "note": "It's within the check.", "ωB97M-V": 403.8, "PBE0-D3(BJ)": 376.4, "r²SCAN-D4": 358.0, "ωB97M(2)": 399.0, "CCSD(T)": 394.3}, {"member": "Si(CH2SiMe3)(OMe)3 (X = CH2SiMe3, trimethylsilylmethyl)", "note": "It's within the check.", "ωB97M-V": 422.0, "PBE0-D3(BJ)": 397.5, "r²SCAN-D4": 378.8, "ωB97M(2)": 417.3, "CCSD(T)": 411.8}, {"member": "Si(CH2Ph)(OMe)3 (X = CH2Ph, benzyl)", "note": "It's within the check.", "ωB97M-V": 364.4, "PBE0-D3(BJ)": 337.4, "r²SCAN-D4": 317.1, "ωB97M(2)": 361.8, "CCSD(T)": 356.3}, {"member": "Si(CF3)(OMe)3 (X = CF3, trifluoromethyl)", "note": "It's within the check.", "ωB97M-V": 404.9, "PBE0-D3(BJ)": 366.9, "r²SCAN-D4": 357.8, "ωB97M(2)": 397.0, "CCSD(T)": 395.6}, {"member": "Si(vinyl)(OMe)3 (X = vinyl, vinyl)", "ωB97M-V": 445.7, "PBE0-D3(BJ)": 420.5, "r²SCAN-D4": 402.2, "ωB97M(2)": 443.3, "CCSD(T)": 438.4}, {"member": "SiPh(OMe)3 (X = Ph)", "ωB97M-V": 458.1, "PBE0-D3(BJ)": 431.2, "r²SCAN-D4": 411.2, "ωB97M(2)": 455.8, "CCSD(T)": 450.1}, {"member": "Si(SiH3)(OMe)3 (X = SiH3, silyl)", "note": "It's within the check.", "ωB97M-V": 340.7, "PBE0-D3(BJ)": 322.9, "r²SCAN-D4": 307.1, "ωB97M(2)": 335.7, "CCSD(T)": 334.4}, {"member": "Si(SiMe3)(OMe)3 (X = SiMe3, trimethylsilyl)", "note": "It's within the check.", "ωB97M-V": 350.5, "PBE0-D3(BJ)": 328.7, "r²SCAN-D4": 311.9, "ωB97M(2)": 343.6, "CCSD(T)": 343.0}, {"member": "Si(SiCl3)(OMe)3 (X = SiCl3, trichlorosilyl)", "note": "It's within the check.", "ωB97M-V": 352.5, "PBE0-D3(BJ)": 332.4, "r²SCAN-D4": 315.1, "ωB97M(2)": 348.0, "CCSD(T)": 347.3}, {"member": "Si(GeH3)(OMe)3 (X = GeH3, germyl)", "note": "It's within the check.", "ωB97M-V": 323.3, "PBE0-D3(BJ)": 311.8, "r²SCAN-D4": 298.8, "ωB97M(2)": 325.3, "CCSD(T)": 325.7}, {"member": "SiF(OMe)3 (X = F)", "note": "It's within the check.", "ωB97M-V": 689.5, "PBE0-D3(BJ)": 658.9, "r²SCAN-D4": 666.8, "ωB97M(2)": 682.2, "CCSD(T)": 688.7}, {"member": "SiCl(OMe)3 (X = Cl)", "note": "It's within the check.", "ωB97M-V": 513.4, "PBE0-D3(BJ)": 492.6, "r²SCAN-D4": 490.8, "ωB97M(2)": 505.1, "CCSD(T)": 500.7}, {"member": "SiBr(OMe)3 (X = Br)", "note": "It's within the check.", "ωB97M-V": 430.8, "PBE0-D3(BJ)": 420.6, "r²SCAN-D4": 418.1, "ωB97M(2)": 433.3, "CCSD(T)": 432.0}, {"member": "SiI(OMe)3 (X = I)", "note": "It's within the check.", "ωB97M-V": 346.2, "PBE0-D3(BJ)": 341.1, "r²SCAN-D4": 332.7, "ωB97M(2)": 351.8, "CCSD(T)": 349.6}, {"member": "Si(NCO)(OMe)3 (X = NCO, isocyanato)", "ωB97M-V": 541.1, "PBE0-D3(BJ)": 523.3, "r²SCAN-D4": 512.2, "ωB97M(2)": 540.4, "CCSD(T)": 536.8}, {"member": "Si(NH2)(OMe)3 (X = NH2, amido)", "ωB97M-V": 490.8, "PBE0-D3(BJ)": 463.7, "r²SCAN-D4": 451.8, "ωB97M(2)": 486.8, "CCSD(T)": 482.2}, {"member": "Si(NHMe)(OMe)3 (X = NHMe, methylamido)", "ωB97M-V": 460.0, "PBE0-D3(BJ)": 431.6, "r²SCAN-D4": 417.3, "ωB97M(2)": 457.8, "CCSD(T)": 455.7}, {"member": "Si(NHEt)(OMe)3 (X = NHEt, ethylamido)", "ωB97M-V": 461.9, "PBE0-D3(BJ)": 433.7, "r²SCAN-D4": 419.4, "ωB97M(2)": 459.7, "CCSD(T)": 458.2}, {"member": "Si(NHiPr)(OMe)3 (X = NHiPr, isopropylamido)", "ωB97M-V": 467.3, "PBE0-D3(BJ)": 438.8, "r²SCAN-D4": 424.7, "ωB97M(2)": 464.7, "CCSD(T)": 462.6}, {"member": "Si(NHtBu)(OMe)3 (X = NHtBu, tert-butylamido)", "ωB97M-V": 468.8, "PBE0-D3(BJ)": 438.8, "r²SCAN-D4": 424.9, "ωB97M(2)": 464.7, "CCSD(T)": 462.1}, {"member": "Si(NMe2)(OMe)3 (X = NMe2, dimethylamido)", "ωB97M-V": 435.6, "PBE0-D3(BJ)": 405.9, "r²SCAN-D4": 390.0, "ωB97M(2)": 434.1, "CCSD(T)": 433.5}, {"member": "Si(NEtMe)(OMe)3 (X = NEtMe, ethylmethylamido)", "ωB97M-V": 434.0, "PBE0-D3(BJ)": 404.2, "r²SCAN-D4": 387.9, "ωB97M(2)": 432.2, "CCSD(T)": 432.2}, {"member": "Si(NEt2)(OMe)3 (X = NEt2, diethylamido)", "ωB97M-V": 431.6, "PBE0-D3(BJ)": 401.8, "r²SCAN-D4": 385.1, "ωB97M(2)": 429.6, "CCSD(T)": 430.2}, {"member": "Si(NiPr2)(OMe)3 (X = NiPr2, diisopropylamido)", "ωB97M-V": 432.4, "PBE0-D3(BJ)": 400.7, "r²SCAN-D4": 382.9, "ωB97M(2)": 427.1, "CCSD(T)": 425.9}, {"member": "Si(NC4H8)(OMe)3 (X = NC4H8, pyrrolidino)", "ωB97M-V": 430.5, "PBE0-D3(BJ)": 399.9, "r²SCAN-D4": 383.7, "ωB97M(2)": 429.0, "CCSD(T)": 428.0}, {"member": "Si(NSi2H6)(OMe)3 (X = NSi2H6, disilylamido)", "ωB97M-V": 523.4, "PBE0-D3(BJ)": 494.2, "r²SCAN-D4": 477.1, "ωB97M(2)": 522.2, "CCSD(T)": 521.9}, {"member": "Si(hmds)(OMe)3 (X = hmds, bis(trimethylsilyl)amido)", "ωB97M-V": 518.4, "PBE0-D3(BJ)": 486.9, "r²SCAN-D4": 468.5, "ωB97M(2)": 512.5, "CCSD(T)": 512.2}, {"member": "Si(OH)(OMe)3 (X = OH, hydroxo)", "ωB97M-V": 579.5, "PBE0-D3(BJ)": 550.4, "r²SCAN-D4": 548.5, "ωB97M(2)": 576.1, "CCSD(T)": 577.2}, {"member": "Si(OMe)4 (X = OMe, methoxo)", "ωB97M-V": 520.0, "PBE0-D3(BJ)": 486.7, "r²SCAN-D4": 480.6, "ωB97M(2)": 519.8, "CCSD(T)": 525.5}, {"member": "Si(OMe)3(OEt) (X = OEt, ethoxo)", "ωB97M-V": 521.6, "PBE0-D3(BJ)": 488.0, "r²SCAN-D4": 481.6, "ωB97M(2)": 521.4, "CCSD(T)": 527.9}, {"member": "Si(OMe)3(OiPr) (X = OiPr, isopropoxo)", "ωB97M-V": 531.6, "PBE0-D3(BJ)": 497.9, "r²SCAN-D4": 491.2, "ωB97M(2)": 530.0, "CCSD(T)": 535.1}, {"member": "Si(OMe)3(OtBu) (X = OtBu, tert-butoxo)", "ωB97M-V": 532.5, "PBE0-D3(BJ)": 497.9, "r²SCAN-D4": 491.3, "ωB97M(2)": 529.5, "CCSD(T)": 534.4}, {"member": "Si(OMe)3(OCH2CF3) (X = OCH2CF3, 2,2,2-trifluoroethoxo)", "ωB97M-V": 531.9, "PBE0-D3(BJ)": 497.4, "r²SCAN-D4": 491.5, "ωB97M(2)": 531.0, "CCSD(T)": 537.0}, {"member": "Si(OMe)3(OPh) (X = OPh, phenoxo)", "ωB97M-V": 453.5, "PBE0-D3(BJ)": 424.0, "r²SCAN-D4": 414.5, "ωB97M(2)": 450.5, "CCSD(T)": 451.1}, {"member": "Si(OMe)3(OSiH3) (X = OSiH3, siloxo)", "ωB97M-V": 598.6, "PBE0-D3(BJ)": 567.2, "r²SCAN-D4": 560.7, "ωB97M(2)": 597.9, "CCSD(T)": 603.9}, {"member": "Si(OMe)3(OSiMe3) (X = OSiMe3, trimethylsiloxo)", "ωB97M-V": 605.3, "PBE0-D3(BJ)": 573.3, "r²SCAN-D4": 565.2, "ωB97M(2)": 602.8, "CCSD(T)": 609.1}, {"member": "Si(OMe)3(SH) (X = SH, sulfanyl)", "ωB97M-V": 415.3, "PBE0-D3(BJ)": 397.2, "r²SCAN-D4": 388.8, "ωB97M(2)": 410.5, "CCSD(T)": 405.2}, {"member": "Si(OMe)3(SMe) (X = SMe, methanethiolato)", "ωB97M-V": 396.3, "PBE0-D3(BJ)": 376.4, "r²SCAN-D4": 367.3, "ωB97M(2)": 392.8, "CCSD(T)": 389.2}, {"member": "Si(OMe)3(StBu) (X = StBu, tert-butanethiolato)", "ωB97M-V": 403.7, "PBE0-D3(BJ)": 382.8, "r²SCAN-D4": 373.9, "ωB97M(2)": 398.8, "CCSD(T)": 394.8}, {"member": "Si(OMe)3(O2CH) (X = O2CH, formato)", "note": "CCSD(T) is unsure for O2CH, whose T1 diagnostic is 0.050. The DFT code warned of O2CH in CCSD(T) (other roots, reference not lowest), so that method's value is less sure.", "ωB97M-V": 544.5, "PBE0-D3(BJ)": 499.9, "r²SCAN-D4": 478.4, "ωB97M(2)": 535.9, "CCSD(T)": 542.5}, {"member": "Si(OMe)3(OAc) (X = OAc, acetato)", "note": "The DFT code warned of OAc in CCSD(T) (other roots, reference not lowest), so that method's value is less sure.", "ωB97M-V": 541.0, "PBE0-D3(BJ)": 496.7, "r²SCAN-D4": 477.9, "ωB97M(2)": 529.7, "CCSD(T)": 534.7}, {"member": "Si(OMe)3(acac) (X = acac, acetylacetonato)", "ωB97M-V": 440.4, "PBE0-D3(BJ)": 413.3, "r²SCAN-D4": 411.8, "ωB97M(2)": 434.3, "CCSD(T)": 430.9}, {"member": "Si(OMe)3(hfac) (X = hfac, hexafluoroacetylacetonato)", "ωB97M-V": 472.3, "PBE0-D3(BJ)": 441.8, "r²SCAN-D4": 435.1, "ωB97M(2)": 467.0, "CCSD(T)": 470.6}, {"member": "Si(OMe)3(Me-amd) (X = Me-amd, N,N'-dimethylacetamidinato)", "note": "The DFT code warned of Me-amd in CCSD(T) (reference not lowest), so that method's value is less sure.", "ωB97M-V": 440.1, "PBE0-D3(BJ)": 408.6, "r²SCAN-D4": 393.6, "ωB97M(2)": 437.3, "CCSD(T)": 434.5}, {"member": "Si(OMe)3(iPr-amd) (X = iPr-amd, N,N'-diisopropylacetamidinato)", "ωB97M-V": 436.8, "PBE0-D3(BJ)": 405.4, "r²SCAN-D4": 388.2, "ωB97M(2)": 430.9, "CCSD(T)": 428.2}, {"member": "Si(OMe)3(dmae) (X = dmae, 2-dimethylaminoethoxo)", "ωB97M-V": 525.3, "PBE0-D3(BJ)": 479.8, "r²SCAN-D4": 460.7, "ωB97M(2)": 520.8, "CCSD(T)": 529.7}, {"member": "Si(OMe)3(dmp) (X = dmp, 3-dimethylaminopropyl)", "ωB97M-V": 405.8, "PBE0-D3(BJ)": 376.3, "r²SCAN-D4": 358.3, "ωB97M(2)": 400.4, "CCSD(T)": 395.6}], "agreement": {"margin": 4.0, "all methods": {"on_each_member's_sign": {"agree": 57, "disagree": 0}, "on_each_pair's_order": {"agree": 1437, "disagree": 44, "too_close_to_tell": 115}}, "PBE0-D3(BJ) against ωB97M-V": {"on_each_member's_sign": {"agree": 57, "disagree": 0}, "on_each_pair's_order": {"agree": 1484, "disagree": 17, "too_close_to_tell": 95}, "mean_difference": -27.7, "mean_absolute_difference_as_percent_of_the_mean_size": 6.1, "mean_absolute_difference_in_changes_between_members_as_percent_of_their_mean_size": 9.3}, "r²SCAN-D4 against ωB97M-V": {"on_each_member's_sign": {"agree": 57, "disagree": 0}, "on_each_pair's_order": {"agree": 1460, "disagree": 37, "too_close_to_tell": 99}, "mean_difference": -40.7, "mean_absolute_difference_as_percent_of_the_mean_size": 9.0, "mean_absolute_difference_in_changes_between_members_as_percent_of_their_mean_size": 13.3}, "ωB97M(2) against ωB97M-V": {"on_each_member's_sign": {"agree": 57, "disagree": 0}, "on_each_pair's_order": {"agree": 1508, "disagree": 1, "too_close_to_tell": 87}, "mean_difference": -3.29, "mean_absolute_difference_as_percent_of_the_mean_size": 0.8, "mean_absolute_difference_in_changes_between_members_as_percent_of_their_mean_size": 3.6}, "CCSD(T) against ωB97M-V": {"on_each_member's_sign": {"agree": 57, "disagree": 0}, "on_each_pair's_order": {"agree": 1503, "disagree": 1, "too_close_to_tell": 92}, "mean_difference": -4.09, "mean_absolute_difference_as_percent_of_the_mean_size": 1.2, "mean_absolute_difference_in_changes_between_members_as_percent_of_their_mean_size": 6.4}}}, {"quantity": "the length of the bond that breaks, in Å", "methods_and_checks": ["Relaxed in PBE0-D3(BJ), in the DFT code. On 33 measured gas-phase bond lengths, PBE0-D3(BJ) is off by a mean of 0.009 Å (0.5%), and passes the marks that were set beforehand."], "members": [{"member": "SiH(OMe)3 (X = H)", "PBE0-D3(BJ)": 1.477}, {"member": "SiMe(OMe)3 (X = Me)", "PBE0-D3(BJ)": 1.848}, {"member": "SiEt(OMe)3 (X = Et)", "PBE0-D3(BJ)": 1.854}, {"member": "Si(nPr)(OMe)3 (X = nPr, propyl)", "PBE0-D3(BJ)": 1.853}, {"member": "Si(iPr)(OMe)3 (X = iPr, isopropyl)", "PBE0-D3(BJ)": 1.861}, {"member": "Si(nBu)(OMe)3 (X = nBu, butyl)", "PBE0-D3(BJ)": 1.853}, {"member": "Si(iBu)(OMe)3 (X = iBu, isobutyl)", "PBE0-D3(BJ)": 1.857}, {"member": "Si(tBu)(OMe)3 (X = tBu, tert-butyl)", "PBE0-D3(BJ)": 1.867}, {"member": "Si(CH2tBu)(OMe)3 (X = CH2tBu, neopentyl)", "PBE0-D3(BJ)": 1.86}, {"member": "Si(CH2SiMe3)(OMe)3 (X = CH2SiMe3, trimethylsilylmethyl)", "PBE0-D3(BJ)": 1.842}, {"member": "Si(CH2Ph)(OMe)3 (X = CH2Ph, benzyl)", "PBE0-D3(BJ)": 1.865}, {"member": "Si(CF3)(OMe)3 (X = CF3, trifluoromethyl)", "PBE0-D3(BJ)": 1.93}, {"member": "Si(vinyl)(OMe)3 (X = vinyl, vinyl)", "PBE0-D3(BJ)": 1.846}, {"member": "SiPh(OMe)3 (X = Ph)", "PBE0-D3(BJ)": 1.852}, {"member": "Si(SiH3)(OMe)3 (X = SiH3, silyl)", "PBE0-D3(BJ)": 2.338}, {"member": "Si(SiMe3)(OMe)3 (X = SiMe3, trimethylsilyl)", "PBE0-D3(BJ)": 2.343}, {"member": "Si(SiCl3)(OMe)3 (X = SiCl3, trichlorosilyl)", "PBE0-D3(BJ)": 2.352}, {"member": "Si(GeH3)(OMe)3 (X = GeH3, germyl)", "PBE0-D3(BJ)": 2.366}, {"member": "SiF(OMe)3 (X = F)", "PBE0-D3(BJ)": 1.598}, {"member": "SiCl(OMe)3 (X = Cl)", "PBE0-D3(BJ)": 2.063}, {"member": "SiBr(OMe)3 (X = Br)", "PBE0-D3(BJ)": 2.23}, {"member": "SiI(OMe)3 (X = I)", "PBE0-D3(BJ)": 2.46}, {"member": "Si(NCO)(OMe)3 (X = NCO, isocyanato)", "PBE0-D3(BJ)": 1.714}, {"member": "Si(NH2)(OMe)3 (X = NH2, amido)", "PBE0-D3(BJ)": 1.697}, {"member": "Si(NHMe)(OMe)3 (X = NHMe, methylamido)", "PBE0-D3(BJ)": 1.693}, {"member": "Si(NHEt)(OMe)3 (X = NHEt, ethylamido)", "PBE0-D3(BJ)": 1.695}, {"member": "Si(NHiPr)(OMe)3 (X = NHiPr, isopropylamido)", "PBE0-D3(BJ)": 1.693}, {"member": "Si(NHtBu)(OMe)3 (X = NHtBu, tert-butylamido)", "PBE0-D3(BJ)": 1.695}, {"member": "Si(NMe2)(OMe)3 (X = NMe2, dimethylamido)", "PBE0-D3(BJ)": 1.698}, {"member": "Si(NEtMe)(OMe)3 (X = NEtMe, ethylmethylamido)", "PBE0-D3(BJ)": 1.699}, {"member": "Si(NEt2)(OMe)3 (X = NEt2, diethylamido)", "PBE0-D3(BJ)": 1.698}, {"member": "Si(NiPr2)(OMe)3 (X = NiPr2, diisopropylamido)", "PBE0-D3(BJ)": 1.693}, {"member": "Si(NC4H8)(OMe)3 (X = NC4H8, pyrrolidino)", "PBE0-D3(BJ)": 1.694}, {"member": "Si(NSi2H6)(OMe)3 (X = NSi2H6, disilylamido)", "PBE0-D3(BJ)": 1.712}, {"member": "Si(hmds)(OMe)3 (X = hmds, bis(trimethylsilyl)amido)", "PBE0-D3(BJ)": 1.71}, {"member": "Si(OH)(OMe)3 (X = OH, hydroxo)", "PBE0-D3(BJ)": 1.632}, {"member": "Si(OMe)4 (X = OMe, methoxo)", "PBE0-D3(BJ)": 1.625}, {"member": "Si(OMe)3(OEt) (X = OEt, ethoxo)", "PBE0-D3(BJ)": 1.623}, {"member": "Si(OMe)3(OiPr) (X = OiPr, isopropoxo)", "PBE0-D3(BJ)": 1.622}, {"member": "Si(OMe)3(OtBu) (X = OtBu, tert-butoxo)", "PBE0-D3(BJ)": 1.618}, {"member": "Si(OMe)3(OCH2CF3) (X = OCH2CF3, 2,2,2-trifluoroethoxo)", "PBE0-D3(BJ)": 1.637}, {"member": "Si(OMe)3(OPh) (X = OPh, phenoxo)", "PBE0-D3(BJ)": 1.636}, {"member": "Si(OMe)3(OSiH3) (X = OSiH3, siloxo)", "PBE0-D3(BJ)": 1.622}, {"member": "Si(OMe)3(OSiMe3) (X = OSiMe3, trimethylsiloxo)", "PBE0-D3(BJ)": 1.612}, {"member": "Si(OMe)3(SH) (X = SH, sulfanyl)", "PBE0-D3(BJ)": 2.126}, {"member": "Si(OMe)3(SMe) (X = SMe, methanethiolato)", "PBE0-D3(BJ)": 2.113}, {"member": "Si(OMe)3(StBu) (X = StBu, tert-butanethiolato)", "PBE0-D3(BJ)": 2.113}]}]}